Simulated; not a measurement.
{"material": "amorphous SiO₂/largely crystalline HfO₂ with an oxide layer of 75% Na and 25% In", "family": "dipole layers between amorphous silica and largely crystalline hafnia", "design": {"dopant": "In", "codopant": "Na", "share": 75}, "added_cations_1e14_per_cm2": {"In": 1.81, "Na": 5.44}, "method": "Learned potentials made this structure. NEP89 quenched the two films, and PET-MAD relaxed them, and then, with every mass set to 25 u, melted the middle of the stack at 5000 K, held it at 3200 K for 4.5 ps, cooled it to 1400 K in 9 ps and then to 100 K, and relaxed it. r²SCAN at 500 eV (PAW, Γ point, dipole correction) then relaxed it for up to 12 steps, towards 0.12 eV/Å. Atoms tagged 0 stayed where the potentials put them, and those tagged 2 moved as one body. The undoped stacks' and crystalline oxides' values were calculated beforehand in the DFT code, with the same PAW files. A threshold shift is the vacuum step of a blank, which is the same stack with a layer of HfO₂, less this stack's.", "check_against_measurements": "This method missed its check: for six elements, differences between mean shifts were 0.32 V off, where 0.25 was allowed and predicting no change gives 0.44. That supports a large change's direction, and not its size. The other quantities are unchecked. No measured shift was compared for In. No measured shift was compared for Na.", "limits": "There is no silicon channel, gate metal or fixed charge, and the layer was put at the interface by hand. The potentials have no explicit long-range electrostatics. PET-MAD's energies favour large dipoles more than r²SCAN's do, so it probably exaggerates differences between layers. The slab's free faces can set its gap. The melt's height is fixed by an assumed volume for each oxide, which the added thickness mostly repeats.", "note": "This is one small glass. Its step scatters from glass to glass by 0.6 to 1.2 V, depending on the layer, so only the mean of many is a prediction. A state's shares are as the DFT code divides it among the atoms, and another division would give other shares.", "zero_of_the_shifts": "The blank only adds HfO₂ to HfO₂, which should shift nothing, yet its vacuum step lies 0.26 ± 0.05 V from that of the stack with no layer, for an unknown cause. So the zero of these shifts is unsure by about that much, and those from the blank were mostly more negative than the measured ones.", "threshold_shift_of_all_cells_V": {"mean": -1.382, "standard_error": 0.087, "cells": 126, "mean_from_the_stack_with_no_layer": -1.115}, "r2SCAN": {"vacuum_step_hafnia_less_silica_eV": 0.984, "slab_gap_eV": 2.934, "highest_filled_state_shares": {"O": 0.95, "Si": 0.0, "Hf": 0.05, "Na": 0.0, "In": 0.0}, "lowest_empty_state_shares": {"O": 0.61, "Si": 0.12, "Hf": 0.03, "Na": 0.12, "In": 0.12}, "threshold_shift_V": -2.576, "largest_force_left_eV_per_angstrom": 0.117, "dopants": {"In": {"effective_coordination_number": 4.91, "oxygen_bond_angstrom": 2.106, "share_of_its_oxygens_on_Si": 0.33, "share_of_its_oxygens_on_Hf": 0.67}, "Na": {"effective_coordination_number": 3.36, "oxygen_bond_angstrom": 2.282, "share_of_its_oxygens_on_Si": 0.6, "share_of_its_oxygens_on_Hf": 0.5}}, "Si_O_Si_bridges": 45, "oxygens_on_one_Si": 6, "O_O_bonds": 0}, "structure_from_the_learned_potentials": {"cell_angstrom": [10.5, 10.5, 28.0], "elements": "O O O Si O O Si O O Si Si Si O O Si Si O Si O Si O Si Si Si O O Si O Si O O O Si Si O O Si O O Si O O Si O O O O O O O O O O Si O Si Si O O Si O O O O O O O O Si O O O O O O O Hf Hf Hf Hf Hf Hf O Hf O Hf O O O O Hf O Hf O O O Hf O O Hf O O O O O O Hf Hf O O O O Hf Hf O O O O O O O O O O Hf O O O O O Hf Hf Hf Hf O Hf O Hf O O O O O Hf O O Na In Na Na Na In O O O O Na Na", "tags": "10010000100000111011110111110010001010000100001011110011000110000111010121122221211111121222112222112211111121212121211121222121221122221212122111111111111111", "positions_angstrom": [[1.568, 10.452, 12.954], [1.394, 6.51, 7.3], [8.62, 4.161, 5.043], [0.639, 6.251, 10.822], [8.257, 10.079, 8.583], [5.277, 7.773, 5.515], [3.845, 8.242, 6.083], [9.301, 0.424, 6.481], [4.826, 8.327, 10.013], [4.896, 7.31, 8.793], [1.675, 0.043, 8.668], [8.517, 4.153, 8.171], [9.757, 8.275, 7.214], [2.667, 0.768, 7.631], [7.864, 10.214, 10.155], [7.128, 2.368, 10.92], [5.787, 2.151, 11.855], [6.628, 7.547, 6.369], [7.868, 6.388, 11.66], [2.628, 0.305, 11.799], [4.064, 2.153, 9.787], [7.854, 7.955, 12.164], [4.367, 3.67, 6.086], [5.316, 9.223, 11.227], [10.445, 0.226, 15.286], [10.101, 4.993, 11.136], [8.483, 5.047, 11.012], [0.628, 7.136, 12.143], [2.022, 5.938, 5.918], [6.277, 7.185, 7.935], [6.252, 10.284, 10.42], [3.202, 4.806, 5.951], [3.911, 0.792, 6.621], [8.727, 9.536, 7.132], [6.538, 2.624, 9.422], [3.847, 7.892, 7.687], [1.334, 10.146, 14.652], [3.892, 2.138, 5.663], [4.679, 3.568, 7.675], [0.535, 7.675, 8.021], [0.061, 2.708, 6.212], [7.872, 3.656, 11.604], [7.195, 4.681, 5.713], [7.486, 8.92, 6.301], [1.434, 8.998, 8.265], [0.747, 5.16, 5.201], [8.464, 8.958, 11.007], [3.81, 9.864, 5.84], [0.161, 7.06, 9.496], [8.241, 1.167, 10.856], [6.285, 8.471, 12.311], [3.083, 1.851, 12.076], [7.202, 4.192, 7.251], [10.064, 4.243, 5.862], [8.574, 8.006, 13.594], [3.666, 5.662, 10.944], [5.148, 2.332, 8.603], [7.341, 6.294, 5.652], [0.371, 0.977, 8.467], [4.306, 2.593, 11.32], [2.062, 0.113, 10.277], [2.702, 7.331, 5.328], [9.688, 4.899, 7.314], [8.979, 2.593, 8.287], [5.714, 4.137, 5.235], [4.438, 5.917, 9.513], [4.124, 4.172, 11.534], [8.156, 5.022, 9.453], [9.943, 1.676, 7.336], [3.94, 6.631, 12.144], [5.21, 1.019, 7.617], [3.995, 9.87, 11.943], [10.006, 0.854, 22.957], [2.714, 0.053, 15.389], [2.974, 1.886, 19.016], [1.257, 3.247, 20.941], [3.01, 4.664, 21.422], [1.257, 2.002, 22.529], [8.263, 7.246, 22.532], [1.373, 3.918, 15.527], [6.509, 4.666, 21.422], [8.305, 3.022, 18.77], [1.722, 2.305, 16.828], [8.27, 8.267, 18.802], [6.504, 7.141, 19.174], [3.06, 0.555, 17.427], [8.129, 9.603, 17.207], [8.268, 8.496, 20.95], [8.082, 4.365, 17.291], [1.259, 5.775, 21.142], [10.01, 9.911, 21.435], [1.26, 8.496, 20.949], [1.292, 3.119, 18.787], [10.082, 7.26, 18.777], [10.013, 8.543, 22.912], [3.008, 8.545, 22.905], [8.258, 2.0, 22.527], [3.006, 3.297, 22.897], [2.935, 5.08, 15.466], [6.479, 5.68, 17.773], [10.007, 3.296, 22.902], [4.758, 0.526, 21.138], [9.804, 9.73, 19.227], [1.233, 9.988, 17.547], [6.512, 9.681, 19.281], [4.85, 4.446, 17.389], [4.766, 8.31, 18.818], [3.104, 5.752, 17.567], [4.76, 5.779, 21.134], [3.128, 7.117, 19.173], [6.506, 3.296, 22.893], [3.038, 4.413, 19.243], [3.006, 9.913, 21.431], [6.469, 0.496, 17.715], [3.013, 6.102, 22.95], [6.527, 4.396, 19.343], [8.26, 0.523, 21.143], [9.933, 4.334, 19.309], [6.533, 1.899, 19.135], [4.841, 1.677, 17.233], [3.008, 0.856, 22.953], [1.185, 4.708, 17.498], [1.256, 0.524, 21.144], [4.756, 3.253, 20.939], [6.508, 9.914, 21.431], [8.145, 1.595, 17.124], [6.51, 6.103, 22.95], [0.711, 3.135, 13.919], [8.264, 3.247, 20.941], [8.261, 5.776, 21.138], [9.847, 0.301, 17.419], [4.744, 3.03, 18.821], [4.757, 2.002, 22.523], [4.761, 7.249, 22.529], [10.009, 6.101, 22.954], [10.01, 4.662, 21.427], [10.129, 1.891, 18.654], [1.26, 7.248, 22.533], [8.012, 6.945, 17.115], [6.511, 8.545, 22.902], [3.113, 9.684, 19.199], [4.759, 8.501, 20.946], [6.506, 0.856, 22.951], [1.398, 8.315, 18.743], [1.319, 8.51, 14.57], [4.814, 9.673, 17.234], [1.143, 3.34, 11.845], [9.785, 5.697, 17.435], [3.363, 8.318, 15.774], [4.347, 5.163, 13.822], [2.517, 8.123, 12.699], [10.418, 7.103, 14.128], [2.058, 5.469, 10.589], [10.346, 5.495, 15.348], [4.844, 6.956, 17.155], [1.826, 7.282, 17.091], [7.416, 8.336, 15.506], [9.396, 1.979, 14.382]]}, "structure_after_r2SCAN": {"cell_angstrom": [10.5, 10.5, 28.0], "elements": "O O O Si O O Si O O Si Si Si O O Si Si O Si O Si O Si Si Si O O Si O Si O O O Si Si O O Si O O Si O O Si O O O O O O O O O O Si O Si Si O O Si O O O O O O O O Si O O O O O O O Hf Hf Hf Hf Hf Hf O Hf O Hf O O O O Hf O Hf O O O Hf O O Hf O O O O O O Hf Hf O O O O Hf Hf O O O O O O O O O O Hf O O O O O Hf Hf Hf Hf O Hf O Hf O O O O O Hf O O Na In Na Na Na In O O O O Na Na", "tags": "10010000100000111011110111110010001010000100001011110011000110000111010121122221211111121222112222112211111121212121211121222121221122221212122111111111111111", "positions_angstrom": [[1.46, 10.535, 12.735], [1.394, 6.51, 7.3], [8.62, 4.161, 5.043], [0.64, 6.256, 10.814], [8.257, 10.079, 8.583], [5.277, 7.773, 5.515], [3.845, 8.242, 6.083], [9.301, 0.424, 6.481], [4.825, 8.362, 9.972], [4.896, 7.31, 8.793], [1.675, 0.043, 8.668], [8.517, 4.153, 8.171], [9.757, 8.275, 7.214], [2.667, 0.768, 7.631], [7.847, 10.223, 10.15], [7.137, 2.379, 10.904], [5.806, 2.164, 11.838], [6.628, 7.547, 6.369], [7.836, 6.401, 11.63], [2.652, 0.356, 11.745], [4.074, 2.183, 9.787], [7.832, 7.97, 12.134], [4.367, 3.67, 6.086], [5.301, 9.232, 11.212], [10.423, 0.475, 15.012], [10.094, 5.005, 11.085], [8.48, 5.068, 10.999], [0.607, 7.187, 12.087], [2.022, 5.938, 5.918], [6.277, 7.185, 7.935], [6.238, 10.302, 10.409], [3.202, 4.806, 5.951], [3.911, 0.792, 6.621], [8.727, 9.536, 7.132], [6.546, 2.63, 9.398], [3.847, 7.892, 7.687], [1.294, 10.335, 14.435], [3.892, 2.138, 5.663], [4.679, 3.568, 7.675], [0.535, 7.675, 8.021], [0.061, 2.708, 6.212], [7.872, 3.672, 11.576], [7.195, 4.681, 5.713], [7.486, 8.92, 6.301], [1.434, 8.998, 8.265], [0.747, 5.16, 5.201], [8.442, 8.953, 10.964], [3.81, 9.864, 5.84], [0.155, 7.044, 9.467], [8.24, 1.178, 10.818], [6.262, 8.479, 12.291], [3.119, 1.884, 12.066], [7.202, 4.192, 7.251], [10.064, 4.243, 5.862], [8.534, 8.06, 13.551], [3.67, 5.68, 10.928], [5.148, 2.332, 8.603], [7.341, 6.294, 5.652], [0.371, 0.977, 8.467], [4.332, 2.633, 11.323], [2.138, 0.15, 10.213], [2.702, 7.331, 5.328], [9.688, 4.899, 7.314], [8.979, 2.593, 8.287], [5.714, 4.137, 5.235], [4.431, 5.92, 9.482], [4.184, 4.214, 11.507], [8.143, 5.032, 9.434], [9.943, 1.676, 7.336], [3.977, 6.705, 12.068], [5.21, 1.019, 7.617], [3.988, 9.889, 11.921], [10.066, 1.043, 22.577], [2.737, 0.251, 15.034], [3.044, 2.061, 18.67], [1.316, 3.436, 20.561], [3.069, 4.854, 21.042], [1.316, 2.191, 22.148], [8.322, 7.436, 22.152], [1.424, 4.052, 15.193], [6.568, 4.855, 21.041], [8.349, 3.203, 18.403], [1.8, 2.456, 16.493], [8.326, 8.446, 18.444], [6.551, 7.321, 18.792], [3.12, 0.742, 17.08], [8.173, 9.784, 16.853], [8.328, 8.685, 20.569], [8.113, 4.524, 16.911], [1.318, 5.964, 20.761], [10.069, 10.1, 21.055], [1.32, 8.686, 20.568], [1.363, 3.282, 18.44], [10.138, 7.45, 18.432], [10.072, 8.732, 22.531], [3.068, 8.734, 22.525], [8.318, 2.189, 22.147], [3.066, 3.486, 22.517], [2.953, 5.253, 15.093], [6.539, 5.86, 17.402], [10.067, 3.485, 22.522], [4.817, 0.716, 20.758], [9.864, 9.908, 18.863], [1.284, 10.15, 17.174], [6.559, 9.867, 18.9], [4.919, 4.622, 16.978], [4.832, 8.497, 18.442], [3.159, 5.923, 17.191], [4.819, 5.968, 20.754], [3.203, 7.302, 18.768], [6.565, 3.485, 22.512], [3.119, 4.594, 18.857], [3.066, 10.102, 21.051], [6.527, 0.684, 17.347], [3.072, 6.291, 22.57], [6.575, 4.576, 18.956], [8.32, 0.712, 20.762], [9.977, 4.52, 18.926], [6.591, 2.078, 18.759], [4.892, 1.863, 16.863], [3.067, 1.046, 22.573], [1.266, 4.856, 17.155], [1.315, 0.714, 20.764], [4.815, 3.442, 20.558], [6.567, 10.103, 21.05], [8.196, 1.788, 16.726], [6.569, 6.292, 22.569], [0.677, 3.215, 13.658], [8.323, 3.436, 20.56], [8.32, 5.965, 20.758], [9.89, 0.475, 17.089], [4.803, 3.221, 18.447], [4.816, 2.191, 22.142], [4.821, 7.438, 22.148], [10.068, 6.29, 22.574], [10.069, 4.851, 21.046], [10.175, 2.087, 18.279], [1.319, 7.437, 22.153], [8.089, 7.112, 16.766], [6.57, 8.734, 22.522], [3.184, 9.869, 18.801], [4.819, 8.69, 20.566], [6.565, 1.045, 22.571], [1.447, 8.488, 18.377], [1.262, 8.704, 14.422], [4.898, 9.848, 16.826], [1.054, 3.231, 11.599], [9.849, 5.842, 17.147], [3.41, 8.531, 15.478], [4.639, 5.343, 13.789], [2.495, 8.135, 12.645], [10.402, 7.261, 14.096], [2.064, 5.482, 10.573], [10.33, 5.521, 15.075], [4.917, 7.144, 16.731], [1.831, 7.419, 16.728], [7.154, 8.51, 15.302], [9.243, 2.371, 14.478]]}, "run_times": ["melt and quench of 2 cells with the learned potential PET-MAD, 64 runs (158 atoms): 2,750 to 7,012 s each on 4 vCPUs (AMD EPYC, Intel Xeon).", "r²SCAN relaxation, 126 runs (158 atoms): 117 to 786 s each on 16 vCPUs (AMD EPYC, Intel Xeon).", "HSE06 single point, 4 runs (158 atoms): 365 to 646 s each on 16 vCPUs (AMD EPYC)."]}